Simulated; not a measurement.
{"formula": "Tm(OH)2Cl", "space_group": "P2_1/m", "property": "Bader charges", "method": {"name": "r²SCAN+rVV10, with Bader's analysis of the density", "program": "our DFT code", "known_error": "In our tests on ten compounds of lanthanides with 4f in the core, our DFT code's charge on the lanthanide was 0.03 to 0.08 e higher than VASP's, and no other element's differed by more."}, "notes": ["A Bader charge is not an oxidation state: in a salt it's usually smaller, and in an alloy it also counts how the atoms share the space.", "Our own script averages the atoms' charges, and gives any maximum of the density on a bond between two like atoms of a non-metal or metalloid to those atoms.", "The remaining notes are on the crystal's structure and ground state.", "Tm is calculated as trivalent, with its 4f electrons held in the core, so their moment and levels are left out. Its PAW file is pslibrary's, regenerated with an added f projector that was set by agreement with VASP.", "Tm's empty 4f level may really lie below the conduction band, and narrow the gap.", "The gap in r²SCAN+rVV10 is usually too narrow, unless a real 4f level lies inside it."], "structure": {"cell": {"a": 6.102, "b": 3.512, "c": 6.523, "beta": 105.54}, "sites": [["Tm", "2e", 0.2183, 0.25, 0.3917], ["O", "2e", 0.0454, 0.25, 0.6603], ["O", "2e", 0.6048, 0.25, 0.408], ["H", "2e", 0.1375, 0.25, 0.8066], ["H", "2e", 0.6255, 0.25, 0.2658], ["Cl", "2e", 0.7281, 0.25, 0.9256]], "relaxed_in": "r²SCAN+rVV10", "starting_structure": "a measured one from the Crystallography Open Database"}, "values": {"mean_charges_e": {"Tm": 2.25, "O": -1.33, "H": 0.59, "Cl": -0.77}, "mean_basin_volumes_Å3": {"Tm": 12.2, "O": 12.6, "H": 2.1, "Cl": 25.7}}, "ground_state": {"method": "r²SCAN+rVV10", "program": "our DFT code", "energy_above_hull_meV_per_atom": 0, "magnetic_order_without_4f_moments": "none"}, "run_times": {"this_property": ["Our DFT code, r²SCAN+rVV10 single point with Bader charges (12 atoms, 294 k-points): 10 s on 16 vCPUs (AMD EPYC)."]}}